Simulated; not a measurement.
{"formula": "SrMg2Pt3", "space_group": "P6/mmm", "property": "plasma frequency and Fermi velocity", "method": {"name": "r²SCAN", "program": "The DFT code and BoltzTraP2 26.3.1", "known_error": "In our tests on 28 metals, its plasma frequencies missed the measured ones by 13% in the median and were mostly too high, most of all in the magnets Fe and FeSn, at 1.7 and 2.6 times the measured."}, "notes": ["BoltzTraP2 interpolated the bands from 952 irreducible k-points. The sums over the Fermi surface are at 300 K, without spin–orbit coupling. The plasma frequency is Drude's, unscreened. All electrons are taken to have one mean free path λ, which isn't calculated. Correlations that make electrons heavier are left out."], "structure": {"cell": {"a": 5.721, "c": 4.108}, "sites": [["Sr", "1a", 0, 0, 0], ["Mg", "2c", "1/3", "2/3", 0], ["Pt", "3g", 0.5, 0, 0.5]], "relaxed_in": "r²SCAN", "starting_structure": "a calculated one from the Alexandria database"}, "values": {"plasma_frequency_eV": 5.32, "rms_fermi_velocity_1e5_m_per_s": 7.33, "resistivity_times_mean_free_path_1e-16_ohm_m2": 13.4, "lowest_plasma_frequency_eV": 4.3, "highest_plasma_frequency_eV": 6.93, "resistivity_times_mean_free_path_along_best_axis_1e-16_ohm_m2": 9.01, "resistivity_times_mean_free_path_along_worst_axis_1e-16_ohm_m2": 17.7}, "ground_state": {"method": "r²SCAN", "program": "dft", "energy_above_hull_meV_per_atom": 77, "magnetic_order": "none"}, "notes_on_the_results": {"notes": ["The plasma frequency is 4.30 eV in the ab plane and 6.93 along c, with a root mean square of 5.32. On their own k-mesh, these sums have 0.39 states per eV and atom at the Fermi level.", "The resistivity times λ is 17.7 × 10⁻¹⁶ Ω m² in the ab plane and 9.01 along c, with a harmonic mean of 13.4."]}, "run_times": {"this_property": ["r²SCAN single point with band energies, 2 runs (6 atoms, 490 k-points): 12 s (bands at 60 k-points) and 14 s (bands at 171 k-points) on 4 vCPUs (AMD EPYC).", "r²SCAN single point with band energies, 5 runs (6 atoms, 490 k-points): from 6 s (bands at 360 k-points) to 14 s (bands at 320 k-points) on 16 vCPUs (AMD EPYC), summing to 47 s.", "BoltzTraP2, band interpolation and Boltzmann transport, 4 runs (6 atoms): from 7 s (4 bands, 60 irreducible k-points) to 12 s (4 bands, 952 irreducible k-points) on 4 vCPUs (AMD EPYC), summing to 36 s.", "Together these used 17 vCPU-minutes."]}}